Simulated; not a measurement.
{"material": "amorphous Ti₀.₆Si₀.₄O₂ on 4H-SiC", "family": "amorphous insulators on GaN and silicon carbide", "design": {"channel": "4H-SiC", "host": "Ti", "guest": "Si", "share": 0.4, "nitrogen": 0}, "what": "one periodic stack of amorphous Ti₀.₆Si₀.₄O₂ and 4H-SiC(0001), with two interfaces", "formula": "Ti21C120H24O82Si134", "method": "Quenched from the melt with the learned potential PET-MAD, and partly relaxed in r²SCAN with the channel's inner planes held. The barriers use this stack's line-up, HSE06 edges for the channel, and dielectric-dependent PBE0 edges for the vibrating glass. The channel is two mirrored halves, whose backs are capped with hydrogen and face each other across a gap.", "check_against_measurements": {"summary": "Barriers for holes were compared with 18 photoemission values from three groups, mostly of simple oxides on GaN. A change of insulator within one group's values was 0.63 eV off, against 1.03 eV for predicting no change, but among the metal oxides alone it was hardly better than predicting no change. Barriers for electrons failed the same check (1.6 eV off, no better than no change), and oxynitrides, the interface's own dipole and the other properties are unchecked.", "properties": {"barrier for holes": {"bar": "missed, with an error in a change of 0.63 eV, where 0.5 was allowed and predicting no change gives 1.03", "least_change_taken_as_resolved": "0.65 eV"}}, "failed": {"barrier for electrons": "an error in a change of 1.63 eV, against a bar of 0.50 and 1.60 for predicting no change"}}, "caveats": ["The hybrid's gaps of these glasses can miss those of real films by about 2 eV either way. Silica's is 9.9 eV against a measured 8.9 (Afanas'ev and Stesmans, 2000), and MgO's barriers on GaN are 2.3 eV for holes and 0.1 for electrons, against a measured 1.2 and 2.8 (Supardan and colleagues, 2019)."], "caution": "Some of these results are doubtful; see the notes after them.", "quench_ps": 13.8, "barriers_ev": {"electrons": 0.233, "holes": 2.749}, "r2scan_gap_at_one_k_point_ev": 1.728, "largest_force_left_ev_angstrom": 0.1, "structure_from_learned_potential": {"lattice_angstrom": [[9.228, 5.328, 0.0], [-9.228, 5.328, 0.0], [0.0, 0.0, 47.144]], "sites_fractional": [["Si", 0.992, 0.4943, 0.5802], ["Si", 0.1637, 0.8326, 0.5807], ["Si", 0.0032, 0.0024, 0.5816], ["Si", 0.1674, 0.3366, 0.5825], ["Si", 0.3243, 0.6662, 0.5823], ["Si", 0.3392, 0.1735, 0.5829], ["Si", 0.499, 0.5072, 0.5801], ["Si", 0.668, 0.8391, 0.5812], ["Si", 0.4992, 0.0019, 0.5821], ["Si", 0.6639, 0.3338, 0.578], ["Si", 0.824, 0.6631, 0.5826], ["Si", 0.833, 0.1692, 0.5806], ["C", 0.1603, 0.6642, 0.5677], ["C", 0.3326, 0.0025, 0.5688], ["C", 0.17, 0.1705, 0.5692], ["C", 0.3304, 0.5032, 0.5684], ["C", 0.4961, 0.833, 0.5693], ["C", 0.4987, 0.3386, 0.5671], ["C", 0.6662, 0.6719, 0.5674], ["C", 0.8357, 0.0037, 0.5682], ["C", 0.6648, 0.1651, 0.5671], ["C", 0.8309, 0.5023, 0.5673], ["C", 0.995, 0.8308, 0.5691], ["C", 0.0003, 0.3329, 0.5675], ["Si", 0.1656, 0.666, 0.5278], ["Si", 0.3334, 0.0008, 0.5283], ["Si", 0.1676, 0.1676, 0.5285], ["Si", 0.3325, 0.5006, 0.5281], ["Si", 0.499, 0.833, 0.5284], ["Si", 0.4991, 0.334, 0.5275], ["Si", 0.667, 0.6678, 0.5277], ["Si", 0.834, 0.0008, 0.528], ["Si", 0.6661, 0.1657, 0.5275], ["Si", 0.8334, 0.5013, 0.5275], ["Si", 0.9986, 0.8323, 0.5284], ["Si", 0.0004, 0.3331, 0.5277], ["C", 0.1667, 0.5, 0.5146], ["C", 0.3333, 0.8333, 0.5146], ["C", 0.1667, 1.0, 0.5146], ["C", 0.3333, 0.3333, 0.5146], ["C", 0.5, 0.6667, 0.5146], ["C", 0.5, 0.1667, 0.5146], ["C", 0.6667, 0.5, 0.5146], ["C", 0.8333, 0.8333, 0.5146], ["C", 0.6667, 1.0, 0.5146], ["C", 0.8333, 0.3333, 0.5146], ["C", 0.0, 0.6667, 0.5146], ["C", 0.0, 0.1667, 0.5146], ["Si", 0.1667, 0.5, 0.4745], ["Si", 0.3333, 0.8333, 0.4745], ["Si", 0.1667, 1.0, 0.4745], ["Si", 0.3333, 0.3333, 0.4745], ["Si", 0.5, 0.6667, 0.4745], ["Si", 0.5, 0.1667, 0.4745], ["Si", 0.6667, 0.5, 0.4745], ["Si", 0.8333, 0.8333, 0.4745], ["Si", 0.6667, 1.0, 0.4745], ["Si", 0.8333, 0.3333, 0.4745], ["Si", 0.0, 0.6667, 0.4745], ["Si", 0.0, 0.1667, 0.4745], ["C", 0.1667, 0.6667, 0.4611], ["C", 0.3333, 0.0, 0.4611], ["C", 0.1667, 0.1667, 0.4611], ["C", 0.3333, 0.5, 0.4611], ["C", 0.5, 0.8333, 0.4611], ["C", 0.5, 0.3333, 0.4611], ["C", 0.6667, 0.6667, 0.4611], ["C", 0.8333, 0.0, 0.4611], ["C", 0.6667, 0.1667, 0.4611], ["C", 0.8333, 0.5, 0.4611], ["C", 0.0, 0.8333, 0.4611], ["C", 0.0, 0.3333, 0.4611], ["Si", 0.1667, 0.6667, 0.4211], ["Si", 0.3333, 0.0, 0.4211], ["Si", 0.1667, 0.1667, 0.4211], ["Si", 0.3333, 0.5, 0.4211], ["Si", 0.5, 0.8333, 0.4211], ["Si", 0.5, 0.3333, 0.4211], ["Si", 0.6667, 0.6667, 0.4211], ["Si", 0.8333, 0.0, 0.4211], ["Si", 0.6667, 0.1667, 0.4211], ["Si", 0.8333, 0.5, 0.4211], ["Si", 0.0, 0.8333, 0.4211], ["Si", 0.0, 0.3333, 0.4211], ["C", 1.0, 0.5, 0.4078], ["C", 0.1667, 0.8333, 0.4078], ["C", 0.0, 0.0, 0.4078], ["C", 0.1667, 0.3333, 0.4078], ["C", 0.3333, 0.6667, 0.4078], ["C", 0.3333, 0.1667, 0.4078], ["C", 0.5, 0.5, 0.4078], ["C", 0.6667, 0.8333, 0.4078], ["C", 0.5, 1.0, 0.4078], ["C", 0.6667, 0.3333, 0.4078], ["C", 0.8333, 0.6667, 0.4078], ["C", 0.8333, 0.1667, 0.4078], ["Si", 1.0, 0.5, 0.3677], ["Si", 0.1667, 0.8333, 0.3677], ["Si", 0.0, 0.0, 0.3677], ["Si", 0.1667, 0.3333, 0.3677], ["Si", 0.3333, 0.6667, 0.3677], ["Si", 0.3333, 0.1667, 0.3677], ["Si", 0.5, 0.5, 0.3677], ["Si", 0.6667, 0.8333, 0.3677], ["Si", 0.5, 1.0, 0.3677], ["Si", 0.6667, 0.3333, 0.3677], ["Si", 0.8333, 0.6667, 0.3677], ["Si", 0.8333, 0.1667, 0.3677], ["C", 0.1667, 0.6667, 0.3543], ["C", 0.3333, 0.0, 0.3543], ["C", 0.1667, 0.1667, 0.3543], ["C", 0.3333, 0.5, 0.3543], ["C", 0.5, 0.8333, 0.3543], ["C", 0.5, 0.3333, 0.3543], ["C", 0.6667, 0.6667, 0.3543], ["C", 0.8333, 0.0, 0.3543], ["C", 0.6667, 0.1667, 0.3543], ["C", 0.8333, 0.5, 0.3543], ["C", 0.0, 0.8333, 0.3543], ["C", 0.0, 0.3333, 0.3543], ["H", 0.1667, 0.6667, 0.3316], ["H", 0.3333, 0.0, 0.3316], ["H", 0.1667, 0.1667, 0.3316], ["H", 0.3333, 0.5, 0.3316], ["H", 0.5, 0.8333, 0.3316], ["H", 0.5, 0.3333, 0.3316], ["H", 0.6667, 0.6667, 0.3316], ["H", 0.8333, 0.0, 0.3316], ["H", 0.6667, 0.1667, 0.3316], ["H", 0.8333, 0.5, 0.3316], ["H", 0.0, 0.8333, 0.3316], ["H", 0.0, 0.3333, 0.3316], ["Si", 0.9981, 0.4994, 0.0002], ["Si", 0.1689, 0.8365, 0.9998], ["Si", 0.9997, 0.0026, 0.9989], ["Si", 0.1663, 0.3345, 0.0027], ["Si", 0.3344, 0.6741, 0.0007], ["Si", 0.338, 0.1729, 0.9989], ["Si", 0.4938, 0.5066, 0.999], ["Si", 0.674, 0.84, 0.9983], ["Si", 0.5013, 0.0012, 0.0008], ["Si", 0.6664, 0.3323, 0.999], ["Si", 0.8294, 0.6613, 0.999], ["Si", 0.8364, 0.1698, 0.0004], ["C", 0.1655, 0.6684, 0.0134], ["C", 0.3352, 0.0042, 0.0133], ["C", 0.1689, 0.1674, 0.0131], ["C", 0.3313, 0.5051, 0.0142], ["C", 0.5039, 0.8361, 0.0134], ["C", 0.5021, 0.3406, 0.0122], ["C", 0.6653, 0.6687, 0.012], ["C", 0.8358, 0.0038, 0.0137], ["C", 0.6671, 0.167, 0.0132], ["C", 0.832, 0.4978, 0.0136], ["C", 0.999, 0.8331, 0.0117], ["C", 0.0001, 0.3347, 0.0143], ["Si", 0.1662, 0.6668, 0.0534], ["Si", 0.3336, 0.001, 0.0533], ["Si", 0.167, 0.1661, 0.0533], ["Si", 0.3334, 0.5014, 0.0538], ["Si", 0.5012, 0.8339, 0.0533], ["Si", 0.5007, 0.3352, 0.0528], ["Si", 0.6663, 0.6669, 0.0526], ["Si", 0.8336, 0.0005, 0.0533], ["Si", 0.6667, 0.1666, 0.0533], ["Si", 0.8328, 0.4995, 0.0533], ["Si", 0.9997, 0.8331, 0.0526], ["Si", 0.9996, 0.3334, 0.0539], ["C", 0.1667, 0.5, 0.0666], ["C", 0.3333, 0.8333, 0.0666], ["C", 0.1667, 1.0, 0.0666], ["C", 0.3333, 0.3333, 0.0666], ["C", 0.5, 0.6667, 0.0666], ["C", 0.5, 0.1667, 0.0666], ["C", 0.6667, 0.5, 0.0666], ["C", 0.8333, 0.8333, 0.0666], ["C", 0.6667, 1.0, 0.0666], ["C", 0.8333, 0.3333, 0.0666], ["C", 0.0, 0.6667, 0.0666], ["C", 0.0, 0.1667, 0.0666], ["Si", 0.1667, 0.5, 0.1068], ["Si", 0.3333, 0.8333, 0.1068], ["Si", 0.1667, 1.0, 0.1068], ["Si", 0.3333, 0.3333, 0.1068], ["Si", 0.5, 0.6667, 0.1068], ["Si", 0.5, 0.1667, 0.1068], ["Si", 0.6667, 0.5, 0.1068], ["Si", 0.8333, 0.8333, 0.1068], ["Si", 0.6667, 1.0, 0.1068], ["Si", 0.8333, 0.3333, 0.1068], ["Si", 0.0, 0.6667, 0.1068], ["Si", 0.0, 0.1667, 0.1068], ["C", 0.1667, 0.6667, 0.1202], ["C", 0.3333, 0.0, 0.1202], ["C", 0.1667, 0.1667, 0.1202], ["C", 0.3333, 0.5, 0.1202], ["C", 0.5, 0.8333, 0.1202], ["C", 0.5, 0.3333, 0.1202], ["C", 0.6667, 0.6667, 0.1202], ["C", 0.8333, 0.0, 0.1202], ["C", 0.6667, 0.1667, 0.1202], ["C", 0.8333, 0.5, 0.1202], ["C", 0.0, 0.8333, 0.1202], ["C", 0.0, 0.3333, 0.1202], ["Si", 0.1667, 0.6667, 0.1602], ["Si", 0.3333, 0.0, 0.1602], ["Si", 0.1667, 0.1667, 0.1602], ["Si", 0.3333, 0.5, 0.1602], ["Si", 0.5, 0.8333, 0.1602], ["Si", 0.5, 0.3333, 0.1602], ["Si", 0.6667, 0.6667, 0.1602], ["Si", 0.8333, 0.0, 0.1602], ["Si", 0.6667, 0.1667, 0.1602], ["Si", 0.8333, 0.5, 0.1602], ["Si", 0.0, 0.8333, 0.1602], ["Si", 0.0, 0.3333, 0.1602], ["C", 1.0, 0.5, 0.1735], ["C", 0.1667, 0.8333, 0.1735], ["C", 0.0, 0.0, 0.1735], ["C", 0.1667, 0.3333, 0.1735], ["C", 0.3333, 0.6667, 0.1735], ["C", 0.3333, 0.1667, 0.1735], ["C", 0.5, 0.5, 0.1735], ["C", 0.6667, 0.8333, 0.1735], ["C", 0.5, 1.0, 0.1735], ["C", 0.6667, 0.3333, 0.1735], ["C", 0.8333, 0.6667, 0.1735], ["C", 0.8333, 0.1667, 0.1735], ["Si", 1.0, 0.5, 0.2136], ["Si", 0.1667, 0.8333, 0.2136], ["Si", 0.0, 0.0, 0.2136], ["Si", 0.1667, 0.3333, 0.2136], ["Si", 0.3333, 0.6667, 0.2136], ["Si", 0.3333, 0.1667, 0.2136], ["Si", 0.5, 0.5, 0.2136], ["Si", 0.6667, 0.8333, 0.2136], ["Si", 0.5, 1.0, 0.2136], ["Si", 0.6667, 0.3333, 0.2136], ["Si", 0.8333, 0.6667, 0.2136], ["Si", 0.8333, 0.1667, 0.2136], ["C", 0.1667, 0.6667, 0.227], ["C", 0.3333, 0.0, 0.227], ["C", 0.1667, 0.1667, 0.227], ["C", 0.3333, 0.5, 0.227], ["C", 0.5, 0.8333, 0.227], ["C", 0.5, 0.3333, 0.227], ["C", 0.6667, 0.6667, 0.227], ["C", 0.8333, 0.0, 0.227], ["C", 0.6667, 0.1667, 0.227], ["C", 0.8333, 0.5, 0.227], ["C", 0.0, 0.8333, 0.227], ["C", 0.0, 0.3333, 0.227], ["H", 0.1667, 0.6667, 0.2497], ["H", 0.3333, 0.0, 0.2497], ["H", 0.1667, 0.1667, 0.2497], ["H", 0.3333, 0.5, 0.2497], ["H", 0.5, 0.8333, 0.2497], ["H", 0.5, 0.3333, 0.2497], ["H", 0.6667, 0.6667, 0.2497], ["H", 0.8333, 0.0, 0.2497], ["H", 0.6667, 0.1667, 0.2497], ["H", 0.8333, 0.5, 0.2497], ["H", 0.0, 0.8333, 0.2497], ["H", 0.0, 0.3333, 0.2497], ["O", 0.1439, 0.1501, 0.8631], ["Ti", 0.1738, 0.3591, 0.6566], ["Ti", 0.1686, 0.236, 0.8976], ["O", 0.8586, 0.2548, 0.7731], ["Ti", 0.0369, 0.0092, 0.654], ["O", 0.5049, 0.008, 0.6169], ["O", 0.8274, 0.7717, 0.7541], ["O", 0.3386, 0.3698, 0.9209], ["O", 0.7826, 0.5668, 0.8048], ["O", 0.0547, 0.5672, 0.7702], ["O", 0.1743, 0.3505, 0.6172], ["Ti", 0.4252, 0.8147, 0.7561], ["O", 0.6362, 0.1246, 0.8074], ["O", 0.8794, 0.1166, 0.8381], ["Ti", 0.6798, 0.2021, 0.7562], ["Si", 0.6262, 0.425, 0.7968], ["Si", 0.9017, 0.9768, 0.8306], ["O", 0.5813, 0.4381, 0.6567], ["O", 0.6967, 0.8565, 0.9643], ["Ti", 0.1838, 0.0836, 0.7847], ["O", 0.052, 0.0617, 0.8113], ["O", 0.293, 0.1401, 0.9056], ["O", 0.0811, 0.6337, 0.6568], ["O", 0.4216, 0.0421, 0.8589], ["O", 0.873, 0.8691, 0.9124], ["Si", 0.2129, 0.7328, 0.6366], ["O", 0.8597, 0.9793, 0.6619], ["O", 0.3411, 0.6997, 0.9656], ["O", 0.8992, 0.8831, 0.8564], ["O", 0.7596, 0.3149, 0.6574], ["O", 0.2948, 0.6651, 0.617], ["O", 0.6524, 0.7075, 0.6584], ["O", 0.5668, 0.7739, 0.7661], ["Ti", 0.4771, 0.1232, 0.8243], ["O", 0.1514, 0.3736, 0.8749], ["O", 0.0195, 0.0035, 0.6157], ["O", 0.7121, 0.0296, 0.9208], ["O", 0.169, 0.3438, 0.9678], ["O", 0.5382, 0.5169, 0.7886], ["O", 0.6068, 0.9396, 0.6625], ["Ti", 0.8481, 0.9743, 0.9376], ["O", 0.3393, 0.8587, 0.9179], ["Ti", 0.5371, 0.2656, 0.6415], ["Si", 0.8917, 0.5637, 0.8309], ["Si", 0.4872, 0.9771, 0.6513], ["O", 0.0472, 0.7831, 0.7236], ["O", 0.3551, 0.1891, 0.9646], ["O", 0.0117, 0.1862, 0.921], ["Ti", 0.6778, 0.1558, 0.9361], ["O", 0.5362, 0.0114, 0.7496], ["O", 0.8139, 0.6315, 0.9653], ["O", 0.061, 0.663, 0.8209], ["Ti", 0.6944, 0.7347, 0.7814], ["O", 0.3216, 0.4031, 0.8274], ["O", 0.0859, 0.0228, 0.7503], ["Si", 0.3032, 0.4529, 0.9457], ["O", 0.0409, 0.8594, 0.6692], ["O", 0.9886, 0.3314, 0.6616], ["O", 0.2886, 0.2771, 0.778], ["O", 0.5214, 0.1449, 0.9167], ["Ti", 0.941, 0.7807, 0.8849], ["O", 0.2884, 0.5238, 0.7806], ["Si", 0.1271, 0.7146, 0.7895], ["Ti", 0.8586, 0.3927, 0.6926], ["O", 0.7878, 0.6414, 0.6174], ["O", 0.6306, 0.3351, 0.7697], ["O", 0.1672, 0.8232, 0.6151], ["O", 0.3723, 0.194, 0.6172], ["O", 0.8417, 0.3363, 0.9219], ["O", 0.8481, 0.3923, 0.8309], ["O", 0.1653, 0.1956, 0.6668], ["Ti", 0.8391, 0.2349, 0.8145], ["O", 0.2615, 0.4987, 0.6844], ["O", 0.8317, 0.547, 0.6901], ["O", 0.967, 0.4651, 0.6145], ["O", 0.8461, 0.1822, 0.9654], ["O", 0.318, 0.6898, 0.7271], ["O", 0.6637, 0.3276, 0.612], ["Ti", 0.3235, 0.991, 0.893], ["O", 0.6812, 0.8589, 0.6153], ["O", 0.0708, 0.8243, 0.7792], ["O", 0.988, 0.4844, 0.9656], ["O", 0.9921, 0.0069, 0.9649], ["Si", 0.3393, 0.8417, 0.9512], ["O", 0.7515, 0.2751, 0.7209], ["Ti", 0.1368, 0.2905, 0.8419], ["O", 0.5444, 0.3202, 0.8231], ["Si", 0.1997, 0.5336, 0.7132], ["O", 0.6632, 0.3119, 0.9645], ["O", 0.5057, 0.5294, 0.6145], ["O", 0.1917, 0.4907, 0.9284], ["Si", 0.8817, 0.3243, 0.6353], ["O", 0.3006, 0.7943, 0.7846], ["Si", 0.3553, 0.4319, 0.7942], ["Ti", 0.8025, 0.5056, 0.9364], ["O", 0.3251, 0.0565, 0.8006], ["O", 0.0519, 0.3368, 0.8087], ["O", 0.1988, 0.8415, 0.9655], ["Si", 0.6392, 0.5823, 0.6372], ["O", 0.1365, 0.8741, 0.8829], ["O", 0.1341, 0.3961, 0.7351], ["O", 0.491, 0.1155, 0.6659], ["O", 0.8337, 0.1818, 0.6156], ["Si", 0.0025, 0.8474, 0.7494], ["Ti", 0.0155, 0.6971, 0.6882], ["Ti", 0.0043, 0.3521, 0.9394], ["O", 0.4534, 0.5121, 0.9648], ["Si", 0.7008, 0.873, 0.6496], ["O", 0.0494, 0.5361, 0.7058], ["Ti", 0.0877, 0.4182, 0.7716], ["Ti", 0.4554, 0.269, 0.9306], ["O", 0.4909, 0.9863, 0.9652], ["O", 0.3329, 0.8409, 0.6588], ["O", 0.9142, 0.6381, 0.9127], ["O", 0.7749, 0.8686, 0.8081], ["O", 0.6203, 0.4346, 0.9212], ["O", 0.8634, 0.621, 0.8593]]}, "structure_after_r2scan": {"lattice_angstrom": [[9.228, 5.328, 0.0], [-9.228, 5.328, 0.0], [0.0, 0.0, 47.144]], "sites_fractional": [["Si", 0.9926, 0.4926, 0.5803], ["Si", 0.1627, 0.8299, 0.5808], ["Si", 0.0023, 0.9997, 0.5815], ["Si", 0.1672, 0.3343, 0.5819], ["Si", 0.3252, 0.665, 0.582], ["Si", 0.3385, 0.1712, 0.5828], ["Si", 0.4989, 0.5051, 0.5802], ["Si", 0.6677, 0.8371, 0.581], ["Si", 0.4989, 0.9996, 0.5818], ["Si", 0.6641, 0.3318, 0.5783], ["Si", 0.8238, 0.6611, 0.5824], ["Si", 0.8329, 0.1672, 0.5804], ["C", 0.1605, 0.6627, 0.5677], ["C", 0.3318, 0.0001, 0.569], ["C", 0.1692, 0.168, 0.5691], ["C", 0.3307, 0.5016, 0.5684], ["C", 0.4966, 0.8316, 0.5691], ["C", 0.4989, 0.3368, 0.5673], ["C", 0.6657, 0.67, 0.5675], ["C", 0.8353, 0.0017, 0.5682], ["C", 0.6645, 0.1636, 0.5672], ["C", 0.8311, 0.5004, 0.5674], ["C", 0.9949, 0.829, 0.569], ["C", 0.0002, 0.3314, 0.5674], ["Si", 0.1654, 0.6655, 0.5278], ["Si", 0.3332, 0.0004, 0.5284], ["Si", 0.1675, 0.1671, 0.5285], ["Si", 0.3326, 0.5004, 0.5281], ["Si", 0.499, 0.8327, 0.5284], ["Si", 0.4992, 0.3337, 0.5276], ["Si", 0.6669, 0.6675, 0.5278], ["Si", 0.834, 0.0005, 0.528], ["Si", 0.666, 0.1654, 0.5275], ["Si", 0.8333, 0.5009, 0.5276], ["Si", 0.9984, 0.8318, 0.5284], ["Si", 0.0004, 0.3328, 0.5277], ["C", 0.1667, 0.5, 0.5146], ["C", 0.3333, 0.8333, 0.5146], ["C", 0.1667, 1.0, 0.5146], ["C", 0.3333, 0.3333, 0.5146], ["C", 0.5, 0.6667, 0.5146], ["C", 0.5, 0.1667, 0.5146], ["C", 0.6667, 0.5, 0.5146], ["C", 0.8333, 0.8333, 0.5146], ["C", 0.6667, 1.0, 0.5146], ["C", 0.8333, 0.3333, 0.5146], ["C", 0.0, 0.6667, 0.5146], ["C", 0.0, 0.1667, 0.5146], ["Si", 0.1667, 0.5, 0.4745], ["Si", 0.3333, 0.8333, 0.4745], ["Si", 0.1667, 1.0, 0.4745], ["Si", 0.3333, 0.3333, 0.4745], ["Si", 0.5, 0.6667, 0.4745], ["Si", 0.5, 0.1667, 0.4745], ["Si", 0.6667, 0.5, 0.4745], ["Si", 0.8333, 0.8333, 0.4745], ["Si", 0.6667, 1.0, 0.4745], ["Si", 0.8333, 0.3333, 0.4745], ["Si", 0.0, 0.6667, 0.4745], ["Si", 0.0, 0.1667, 0.4745], ["C", 0.1667, 0.6667, 0.4611], ["C", 0.3333, 0.0, 0.4611], ["C", 0.1667, 0.1667, 0.4611], ["C", 0.3333, 0.5, 0.4611], ["C", 0.5, 0.8333, 0.4611], ["C", 0.5, 0.3333, 0.4611], ["C", 0.6667, 0.6667, 0.4611], ["C", 0.8333, 0.0, 0.4611], ["C", 0.6667, 0.1667, 0.4611], ["C", 0.8333, 0.5, 0.4611], ["C", 0.0, 0.8333, 0.4611], ["C", 0.0, 0.3333, 0.4611], ["Si", 0.1667, 0.6667, 0.4211], ["Si", 0.3333, 0.0, 0.4211], ["Si", 0.1667, 0.1667, 0.4211], ["Si", 0.3333, 0.5, 0.4211], ["Si", 0.5, 0.8333, 0.4211], ["Si", 0.5, 0.3333, 0.4211], ["Si", 0.6667, 0.6667, 0.4211], ["Si", 0.8333, 0.0, 0.4211], ["Si", 0.6667, 0.1667, 0.4211], ["Si", 0.8333, 0.5, 0.4211], ["Si", 0.0, 0.8333, 0.4211], ["Si", 0.0, 0.3333, 0.4211], ["C", 1.0, 0.5, 0.4078], ["C", 0.1667, 0.8333, 0.4078], ["C", 0.0, 0.0, 0.4078], ["C", 0.1667, 0.3333, 0.4078], ["C", 0.3333, 0.6667, 0.4078], ["C", 0.3333, 0.1667, 0.4078], ["C", 0.5, 0.5, 0.4078], ["C", 0.6667, 0.8333, 0.4078], ["C", 0.5, 1.0, 0.4078], ["C", 0.6667, 0.3333, 0.4078], ["C", 0.8333, 0.6667, 0.4078], ["C", 0.8333, 0.1667, 0.4078], ["Si", 1.0, 0.5, 0.3677], ["Si", 0.1667, 0.8333, 0.3677], ["Si", 0.0, 0.0, 0.3677], ["Si", 0.1667, 0.3333, 0.3677], ["Si", 0.3333, 0.6667, 0.3677], ["Si", 0.3333, 0.1667, 0.3677], ["Si", 0.5, 0.5, 0.3677], ["Si", 0.6667, 0.8333, 0.3677], ["Si", 0.5, 1.0, 0.3677], ["Si", 0.6667, 0.3333, 0.3677], ["Si", 0.8333, 0.6667, 0.3677], ["Si", 0.8333, 0.1667, 0.3677], ["C", 0.1667, 0.6667, 0.3543], ["C", 0.3333, 0.0, 0.3543], ["C", 0.1667, 0.1667, 0.3543], ["C", 0.3333, 0.5, 0.3543], ["C", 0.5, 0.8333, 0.3543], ["C", 0.5, 0.3333, 0.3543], ["C", 0.6667, 0.6667, 0.3543], ["C", 0.8333, 0.0, 0.3543], ["C", 0.6667, 0.1667, 0.3543], ["C", 0.8333, 0.5, 0.3543], ["C", 0.0, 0.8333, 0.3543], ["C", 0.0, 0.3333, 0.3543], ["H", 0.1667, 0.6667, 0.3316], ["H", 0.3333, 0.0, 0.3316], ["H", 0.1667, 0.1667, 0.3316], ["H", 0.3333, 0.5, 0.3316], ["H", 0.5, 0.8333, 0.3316], ["H", 0.5, 0.3333, 0.3316], ["H", 0.6667, 0.6667, 0.3316], ["H", 0.8333, 0.0, 0.3316], ["H", 0.6667, 0.1667, 0.3316], ["H", 0.8333, 0.5, 0.3316], ["H", 0.0, 0.8333, 0.3316], ["H", 0.0, 0.3333, 0.3316], ["Si", 0.9986, 0.4976, 0.0003], ["Si", 0.1697, 0.8344, 0.9999], ["Si", 0.0003, 0.0003, 0.9992], ["Si", 0.1664, 0.332, 0.0029], ["Si", 0.3348, 0.6712, 0.0011], ["Si", 0.3382, 0.1699, 0.9993], ["Si", 0.4939, 0.5036, 0.9992], ["Si", 0.6744, 0.8369, 0.9984], ["Si", 0.5017, 0.9985, 0.0012], ["Si", 0.6664, 0.3301, 0.9994], ["Si", 0.8294, 0.6589, 0.9991], ["Si", 0.8367, 0.1674, 0.0007], ["C", 0.1656, 0.6663, 0.0134], ["C", 0.3356, 0.002, 0.0133], ["C", 0.1691, 0.1654, 0.0131], ["C", 0.3312, 0.5025, 0.0142], ["C", 0.5046, 0.8339, 0.0134], ["C", 0.5023, 0.3384, 0.0123], ["C", 0.6654, 0.6662, 0.012], ["C", 0.8361, 0.0016, 0.0137], ["C", 0.6674, 0.165, 0.0132], ["C", 0.8324, 0.4961, 0.0136], ["C", 0.9994, 0.8309, 0.0115], ["C", 0.0006, 0.3331, 0.0142], ["Si", 0.166, 0.6663, 0.0534], ["Si", 0.3336, 0.0006, 0.0533], ["Si", 0.167, 0.1657, 0.0533], ["Si", 0.3333, 0.5009, 0.0539], ["Si", 0.5015, 0.8335, 0.0534], ["Si", 0.5008, 0.3349, 0.0528], ["Si", 0.6661, 0.6663, 0.0527], ["Si", 0.8335, 0.0001, 0.0533], ["Si", 0.6667, 0.1661, 0.0534], ["Si", 0.8329, 0.4991, 0.0533], ["Si", 0.9997, 0.8325, 0.0526], ["Si", 0.9997, 0.3331, 0.0539], ["C", 0.1667, 0.5, 0.0666], ["C", 0.3333, 0.8333, 0.0666], ["C", 0.1667, 1.0, 0.0666], ["C", 0.3333, 0.3333, 0.0666], ["C", 0.5, 0.6667, 0.0666], ["C", 0.5, 0.1667, 0.0666], ["C", 0.6667, 0.5, 0.0666], ["C", 0.8333, 0.8333, 0.0666], ["C", 0.6667, 1.0, 0.0666], ["C", 0.8333, 0.3333, 0.0666], ["C", 0.0, 0.6667, 0.0666], ["C", 0.0, 0.1667, 0.0666], ["Si", 0.1667, 0.5, 0.1068], ["Si", 0.3333, 0.8333, 0.1068], ["Si", 0.1667, 1.0, 0.1068], ["Si", 0.3333, 0.3333, 0.1068], ["Si", 0.5, 0.6667, 0.1068], ["Si", 0.5, 0.1667, 0.1068], ["Si", 0.6667, 0.5, 0.1068], ["Si", 0.8333, 0.8333, 0.1068], ["Si", 0.6667, 1.0, 0.1068], ["Si", 0.8333, 0.3333, 0.1068], ["Si", 0.0, 0.6667, 0.1068], ["Si", 0.0, 0.1667, 0.1068], ["C", 0.1667, 0.6667, 0.1202], ["C", 0.3333, 0.0, 0.1202], ["C", 0.1667, 0.1667, 0.1202], ["C", 0.3333, 0.5, 0.1202], ["C", 0.5, 0.8333, 0.1202], ["C", 0.5, 0.3333, 0.1202], ["C", 0.6667, 0.6667, 0.1202], ["C", 0.8333, 0.0, 0.1202], ["C", 0.6667, 0.1667, 0.1202], ["C", 0.8333, 0.5, 0.1202], ["C", 0.0, 0.8333, 0.1202], ["C", 0.0, 0.3333, 0.1202], ["Si", 0.1667, 0.6667, 0.1602], ["Si", 0.3333, 0.0, 0.1602], ["Si", 0.1667, 0.1667, 0.1602], ["Si", 0.3333, 0.5, 0.1602], ["Si", 0.5, 0.8333, 0.1602], ["Si", 0.5, 0.3333, 0.1602], ["Si", 0.6667, 0.6667, 0.1602], ["Si", 0.8333, 0.0, 0.1602], ["Si", 0.6667, 0.1667, 0.1602], ["Si", 0.8333, 0.5, 0.1602], ["Si", 0.0, 0.8333, 0.1602], ["Si", 0.0, 0.3333, 0.1602], ["C", 1.0, 0.5, 0.1735], ["C", 0.1667, 0.8333, 0.1735], ["C", 0.0, 0.0, 0.1735], ["C", 0.1667, 0.3333, 0.1735], ["C", 0.3333, 0.6667, 0.1735], ["C", 0.3333, 0.1667, 0.1735], ["C", 0.5, 0.5, 0.1735], ["C", 0.6667, 0.8333, 0.1735], ["C", 0.5, 1.0, 0.1735], ["C", 0.6667, 0.3333, 0.1735], ["C", 0.8333, 0.6667, 0.1735], ["C", 0.8333, 0.1667, 0.1735], ["Si", 1.0, 0.5, 0.2136], ["Si", 0.1667, 0.8333, 0.2136], ["Si", 0.0, 0.0, 0.2136], ["Si", 0.1667, 0.3333, 0.2136], ["Si", 0.3333, 0.6667, 0.2136], ["Si", 0.3333, 0.1667, 0.2136], ["Si", 0.5, 0.5, 0.2136], ["Si", 0.6667, 0.8333, 0.2136], ["Si", 0.5, 1.0, 0.2136], ["Si", 0.6667, 0.3333, 0.2136], ["Si", 0.8333, 0.6667, 0.2136], ["Si", 0.8333, 0.1667, 0.2136], ["C", 0.1667, 0.6667, 0.227], ["C", 0.3333, 0.0, 0.227], ["C", 0.1667, 0.1667, 0.227], ["C", 0.3333, 0.5, 0.227], ["C", 0.5, 0.8333, 0.227], ["C", 0.5, 0.3333, 0.227], ["C", 0.6667, 0.6667, 0.227], ["C", 0.8333, 0.0, 0.227], ["C", 0.6667, 0.1667, 0.227], ["C", 0.8333, 0.5, 0.227], ["C", 0.0, 0.8333, 0.227], ["C", 0.0, 0.3333, 0.227], ["H", 0.1667, 0.6667, 0.2497], ["H", 0.3333, 0.0, 0.2497], ["H", 0.1667, 0.1667, 0.2497], ["H", 0.3333, 0.5, 0.2497], ["H", 0.5, 0.8333, 0.2497], ["H", 0.5, 0.3333, 0.2497], ["H", 0.6667, 0.6667, 0.2497], ["H", 0.8333, 0.0, 0.2497], ["H", 0.6667, 0.1667, 0.2497], ["H", 0.8333, 0.5, 0.2497], ["H", 0.0, 0.8333, 0.2497], ["H", 0.0, 0.3333, 0.2497], ["O", 0.14, 0.1211, 0.8647], ["Ti", 0.1776, 0.346, 0.6557], ["Ti", 0.1685, 0.2171, 0.8987], ["O", 0.8708, 0.2294, 0.7726], ["Ti", 0.0313, 0.9968, 0.6538], ["O", 0.5043, 0.0041, 0.6167], ["O", 0.8426, 0.7369, 0.7543], ["O", 0.3367, 0.3555, 0.9216], ["O", 0.7992, 0.5422, 0.8062], ["O", 0.0704, 0.5406, 0.7707], ["O", 0.1744, 0.3443, 0.6167], ["Ti", 0.4414, 0.7907, 0.7557], ["O", 0.6517, 0.0989, 0.8082], ["O", 0.8914, 0.0896, 0.8374], ["Ti", 0.694, 0.1792, 0.7562], ["Si", 0.643, 0.4006, 0.7984], ["Si", 0.913, 0.9492, 0.8304], ["O", 0.5865, 0.4359, 0.6567], ["O", 0.6997, 0.8511, 0.9643], ["Ti", 0.1987, 0.056, 0.7855], ["O", 0.0689, 0.0319, 0.8128], ["O", 0.2982, 0.1288, 0.9061], ["O", 0.0866, 0.6255, 0.6573], ["O", 0.434, 0.0241, 0.8596], ["O", 0.8852, 0.8608, 0.9126], ["Si", 0.2136, 0.7289, 0.6363], ["O", 0.8576, 0.9757, 0.6619], ["O", 0.3414, 0.6953, 0.9659], ["O", 0.8989, 0.8505, 0.856], ["O", 0.7684, 0.3125, 0.6578], ["O", 0.2977, 0.6645, 0.6169], ["O", 0.6526, 0.7031, 0.6585], ["O", 0.5792, 0.7425, 0.7648], ["Ti", 0.4928, 0.098, 0.8249], ["O", 0.1624, 0.3542, 0.8742], ["O", 0.0174, 0.9972, 0.6157], ["O", 0.717, 0.0209, 0.9207], ["O", 0.1682, 0.3375, 0.9678], ["O", 0.5529, 0.4904, 0.7901], ["O", 0.6002, 0.9285, 0.6625], ["Ti", 0.852, 0.963, 0.9376], ["O", 0.3455, 0.8505, 0.9184], ["Ti", 0.5347, 0.262, 0.641], ["Si", 0.9115, 0.5413, 0.8318], ["Si", 0.4866, 0.9739, 0.651], ["O", 0.0726, 0.7713, 0.7233], ["O", 0.3566, 0.1837, 0.9649], ["O", 0.0123, 0.1769, 0.9211], ["Ti", 0.6812, 0.1448, 0.9364], ["O", 0.5528, 0.9865, 0.7499], ["O", 0.8119, 0.6256, 0.9654], ["O", 0.08, 0.641, 0.8212], ["Ti", 0.7078, 0.7064, 0.7807], ["O", 0.3326, 0.3686, 0.8277], ["O", 0.0919, 0.9966, 0.7521], ["Si", 0.3033, 0.4432, 0.9458], ["O", 0.0263, 0.8419, 0.6697], ["O", 0.9949, 0.3223, 0.6609], ["O", 0.3065, 0.2488, 0.7779], ["O", 0.5251, 0.1369, 0.9172], ["Ti", 0.95, 0.7621, 0.8861], ["O", 0.3021, 0.4926, 0.7807], ["Si", 0.1456, 0.6886, 0.7897], ["Ti", 0.8647, 0.3801, 0.6931], ["O", 0.7883, 0.6389, 0.6173], ["O", 0.6469, 0.3112, 0.771], ["O", 0.1616, 0.8155, 0.6153], ["O", 0.3703, 0.1908, 0.6173], ["O", 0.8417, 0.3266, 0.9223], ["O", 0.8697, 0.3699, 0.8312], ["O", 0.1645, 0.1799, 0.6666], ["Ti", 0.8538, 0.2105, 0.814], ["O", 0.2692, 0.4852, 0.6831], ["O", 0.8384, 0.5353, 0.6929], ["O", 0.9701, 0.4628, 0.6147], ["O", 0.8466, 0.1784, 0.9656], ["O", 0.3268, 0.6691, 0.7271], ["O", 0.6647, 0.3245, 0.6124], ["Ti", 0.3321, 0.9817, 0.8936], ["O", 0.6805, 0.8553, 0.6153], ["O", 0.0915, 0.7995, 0.7789], ["O", 0.9869, 0.48, 0.9655], ["O", 0.9946, 0.004, 0.965], ["Si", 0.3419, 0.8373, 0.9518], ["O", 0.762, 0.2552, 0.721], ["Ti", 0.1459, 0.2613, 0.8422], ["O", 0.5611, 0.295, 0.8245], ["Si", 0.2069, 0.5152, 0.7125], ["O", 0.664, 0.3093, 0.9647], ["O", 0.5053, 0.5254, 0.6147], ["O", 0.1936, 0.4831, 0.9282], ["Si", 0.8877, 0.3209, 0.6352], ["O", 0.3194, 0.7658, 0.7852], ["Si", 0.3688, 0.4011, 0.7947], ["Ti", 0.8016, 0.4959, 0.9379], ["O", 0.3419, 0.0293, 0.8007], ["O", 0.0654, 0.303, 0.8075], ["O", 0.202, 0.8397, 0.9655], ["Si", 0.6403, 0.5788, 0.637], ["O", 0.145, 0.8627, 0.8837], ["O", 0.1467, 0.3759, 0.7339], ["O", 0.4971, 0.1151, 0.6656], ["O", 0.8351, 0.1785, 0.6154], ["Si", 0.0185, 0.8226, 0.7499], ["Ti", 0.0195, 0.6867, 0.688], ["Ti", 0.0054, 0.3469, 0.9399], ["O", 0.4529, 0.507, 0.9648], ["Si", 0.6984, 0.8675, 0.6494], ["O", 0.0559, 0.5163, 0.7057], ["Ti", 0.1034, 0.3914, 0.771], ["Ti", 0.4597, 0.2612, 0.9314], ["O", 0.4938, 0.9826, 0.9654], ["O", 0.329, 0.8426, 0.6585], ["O", 0.9237, 0.627, 0.9143], ["O", 0.791, 0.8446, 0.8064], ["O", 0.6235, 0.4289, 0.9213], ["O", 0.8866, 0.5989, 0.8606]]}, "definitions": "The barrier for holes is the channel's valence edge less the insulator's, and that for electrons is the insulator's conduction edge less the channel's. By our own rule, the glass's valence edge passes over one filled level for every 20 anions, which in oxides usually puts it 0.2 to 0.7 eV under the highest, and with nitrogen can put it further. Its conduction edge passes over up to as many empty levels that are spread over fewer than ten atoms.", "notes_on_the_results": {"known_limit": "Against 12 measured cases on GaN and SiC, ten of this method's conduction edges were within about 0.8 eV, as often high as low. MgO's was about 3 eV too low, and that of an oxide of Al and Ti 1.5 eV too high. So a change in the barrier for electrons between insulators was no better than predicting none. "}, "run_times": ["r²SCAN and HSE06 on the channel's crystal (8 atoms): 8 s on 16 vCPUs (Intel Xeon).", "melt, quench and vibrations of the glass with PET-MAD, 6 runs (105 atoms): 3,016 to 3,149 s each on 4 vCPUs (AMD EPYC).", "r²SCAN relaxation of the glass in the DFT code, 6 runs (105 atoms): 225 to 812 s each on 16 vCPUs (AMD EPYC, Intel Xeon).", "levels of the glass in the DFT code, once with HSE06 and twice with dielectric-dependent PBE0, 6 runs (105 atoms): 251 to 456 s each on 16 vCPUs (AMD EPYC, Intel Xeon).", "melt and quench of the insulator on the channel with PET-MAD, 10 runs (285 atoms): 754 to 2,300 s each on 16 vCPUs (AMD EPYC, Intel Xeon).", "r²SCAN relaxation of the stack in the DFT code, 10 runs (381 atoms): 159 to 376 s each on 16 vCPUs (AMD EPYC, Intel Xeon)."]}